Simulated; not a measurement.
{"stack": "SiO₂ on relaxed Si₀.₅Ge₀.₅(001)", "model": "The clean cell has 212 atoms and is 11.1 × 11.1 Å in the plane. It repeats 18 Å of Si₀.₅Ge₀.₅ and 12 Å of amorphous SiO₂, with no vacuum. In the plane the Si₀.₅Ge₀.₅ has r²SCAN's lattice constant (a = 5.550 Å). The alloy is ordered, but its atoms that bond to the film's anions are all Si, and those that bear H are Ge. Its band edges are those of a 16-atom cell, which in r²SCAN lay within 0.06 eV (about 10% of the gap) of the mean of six random 64-atom ones. The film is one small, fully bonded network of about 2.2 g/cm³, which stands in for the glass. The channel's atoms with one, two and three bonds to O number 5, 2 and 1 at interface 1, and 4, 3 and 2 at interface 2. The cell is one of 48 networks that were annealed by switching bonds under a model of springs, with four H atoms on chosen sorts of site. The learned potential PET-MAD relaxed the lowest, and r²SCAN chose among eight for a low energy, a clean gap, a small field in the channel and a usual density. The cell was aged until 47 anneals and pushes with PET-MAD proposed nothing that r²SCAN put 0.01 eV lower. r²SCAN then relaxed its atoms and its period. A real interface has many local structures, and this is only one.", "method": "Plane-wave PAW DFT, with waves that fade out about a cutoff of 510 eV and end at 561, the one k-point (¼, ¼, ¼) and 0.01 eV of Gaussian smearing. The meta-GGA r²SCAN and the screened hybrid HSE06 each relaxed all the atoms, at a fixed lattice. A layer's band edges are calculated apart, in the same functional on a k-mesh, and lined up by the potential at its inner atoms. They are the bulk material's, and lack a thin layer's confinement, though a monolayer's are those of the lone sheet. A crystal's have r²SCAN's shift from spin–orbit coupling, which nothing else has, and a glass's lie in the tails of its bands. The edges of Si₀.₅Ge₀.₅ are its own crystal's, with the stack's lattice, over the whole zone and with r²SCAN's shift from spin–orbit coupling. The edges of amorphous SiO₂ are the mean highest filled and lowest empty levels of 6 bulk cells of about 110 atoms, less any on an atom that lacks a bond. They lie in its bands' tails, lack spin–orbit coupling, and in HSE06 scatter by 0.03 and 0.02 eV. Learned potentials quenched those cells, which were picked from more for a low energy and a wide gap, and DFT relaxed them.", "known_errors": "Against 36 measured valence offsets at insulators, HSE06 was 0.73 eV off on average (36% of their size), mostly too low. That missed our marks, but beat predicting no change between like cases. Against 21 measured barriers for electrons, counted from either edge of the channel, HSE06 was 0.62 eV off on average (19% of their size). That missed our marks, but beat predicting no change between like cases. Laboratories differ by over 1 eV on several of these pairs, and many samples have an interlayer that these stacks lack. This stack's HSE06 barrier for electrons from Si₀.₅Ge₀.₅ into amorphous SiO₂, as a mean over its interfaces, is 0.82 eV (27%) under one laboratory's measurement. So small an interface with a glass has a dipole of its own: over the unstrained models of SiO₂ on Si(001), HSE06's barrier for holes runs from 3.4 to 4.1 eV, a range of 18%. G₀W₀'s edges aren't shown to be better than the hybrids'. It has no vertex terms or vibrations, its gap of Si is 1.41 eV, or 26% over the 1.12 measured at room temperature, and a start from r²SCAN made seven crystals' gaps 6 to 15% narrower.", "band_offsets": [{"at": "interface 1, relaxed Si₀.₅Ge₀.₅(001) under SiO₂", "from": "Si₀.₅Ge₀.₅", "into": "amorphous SiO₂", "barrier for holes, eV": {"HSE06": 4.28, "HISS": 4.83, "TASK": 4.03, "r²SCAN": 3.65}, "barrier for electrons, eV": {"HSE06": 2.27, "HISS": 2.53, "TASK": 3.57, "r²SCAN": 2.11}}, {"at": "interface 2, relaxed Si₀.₅Ge₀.₅(001) under SiO₂", "from": "Si₀.₅Ge₀.₅", "into": "amorphous SiO₂", "barrier for holes, eV": {"HSE06": 4.26, "HISS": 4.79, "TASK": 4.02, "r²SCAN": 3.64}, "barrier for electrons, eV": {"HSE06": 2.28, "HISS": 2.58, "TASK": 3.58, "r²SCAN": 2.13}}], "layers": [{"material": "Si₀.₅Ge₀.₅", "heights_angstrom": [0.0, 18.2], "bulk_gap_eV": {"HSE06": 0.93, "HISS": 1.18, "TASK": 0.9, "r²SCAN": 0.6}, "the edges' shifts by G₀W₀ from HSE06, in the bulk crystal, eV": {"valence": -0.55, "conduction": -0.31}, "HSE06's slope of an electron's energy along z, eV/nm, by a fit that is drawn towards zero where the sites scatter": -0.01}, {"material": "amorphous SiO₂", "heights_angstrom": [18.2, 30.4], "bulk_gap_eV": {"HSE06": 7.47, "HISS": 8.54, "TASK": 8.5, "r²SCAN": 6.36}, "HSE06's slope of an electron's energy along z, eV/nm, by a fit that is drawn towards zero where the sites scatter": 0.03}], "this_cell's_own_gap_at_its_k_point_eV": {"HSE06": 1.68, "HISS": 1.94, "TASK": 1.65, "r²SCAN": 1.3}, "structure_in_HSE06": {"lattice_angstrom": [[11.101, 0.0, 0.0], [0.0, 11.101, 0.0], [0.05, 0.62, 30.385]], "symbols": ["Si", "Si", "Ge", "Si", "Ge", "Si", "Si", "Si", "Ge", "Si", "Ge", "Si", "Ge", "Si", "Si", "Si", "Si", "Ge", "Si", "Ge", "Si", "Ge", "Si", "Ge", "Ge", "Si", "Ge", "Si", "Ge", "Si", "Ge", "Si", "Ge", "Si", "Ge", "Si", "Ge", "Si", "Ge", "Si", "Ge", "Si", "Ge", "Si", "Ge", "Si", "Ge", "Si", "Si", "Ge", "Si", "Ge", "Si", "Ge", "Si", "Ge", "Ge", "Si", "Ge", "Si", "Ge", "Si", "Ge", "Si", "Ge", "Si", "Ge", "Si", "Ge", "Si", "Ge", "Si", "Ge", "Si", "Ge", "Si", "Ge", "Si", "Ge", "Si", "Si", "Ge", "Si", "Ge", "Si", "Ge", "Si", "Ge", "Ge", "Si", "Ge", "Si", "Ge", "Si", "Ge", "Si", "Si", "Si", "Si", "Ge", "Si", "Ge", "Si", "Si", "Si", "H", "H", "Si", "H", "O", "O", "H", "Si", "Si", "Si", "Si", "Si", "Si", "Si", "Si", "Si", "Si", "Si", "Si", "Si", "Si", "Si", "Si", "Si", "Si", "Si", "Si", "Si", "Si", "Si", "Si", "Si", "Si", "Si", "Si", "Si", "Si", "O", "O", "O", "O", "O", "O", "O", "O", "O", "O", "O", "O", "O", "O", "O", "O", "O", "O", "O", "O", "O", "O", "O", "O", "O", "O", "O", "O", "O", "O", "O", "O", "O", "O", "O", "O", "O", "O", "O", "O", "O", "O", "O", "O", "O", "O", "O", "O", "O", "O", "O", "O", "O", "O", "O", "O", "O", "O", "O", "O", "O", "O", "O", "O", "O", "O", "O", "O", "O", "O"], "positions_angstrom": [[0.96, 1.47, 0.79], [4.7, 4.79, 0.73], [1.69, 7.32, 0.5], [5.0, 10.63, -0.2], [6.65, 1.16, 0.53], [9.52, 4.46, 0.92], [6.62, 6.3, 0.77], [9.93, 10.27, 0.83], [10.98, 3.04, 2.11], [2.71, 0.33, 1.83], [0.11, 8.57, 1.95], [2.86, 5.74, 1.9], [5.63, 2.93, 1.93], [8.23, 0.16, 2.06], [5.85, 8.31, 1.72], [8.2, 5.65, 2.35], [1.46, 4.38, 3.32], [4.13, 1.6, 3.3], [1.54, 9.91, 3.31], [4.24, 7.19, 3.24], [6.94, 4.17, 3.56], [9.6, 1.58, 3.46], [6.98, 9.74, 3.31], [9.73, 7.18, 3.37], [0.04, 0.13, 4.7], [2.79, 3.0, 4.72], [0.04, 5.72, 4.73], [2.86, 8.54, 4.71], [5.53, 11.18, 4.65], [8.33, 2.92, 4.93], [5.51, 5.68, 4.74], [8.37, 8.53, 4.78], [1.44, 1.57, 6.1], [4.12, 4.34, 6.15], [1.47, 7.13, 6.1], [4.16, 9.89, 6.12], [6.93, 1.46, 6.16], [9.74, 4.35, 6.16], [7.0, 7.08, 6.11], [9.73, 9.89, 6.14], [0.04, 2.97, 7.52], [2.79, 11.24, 7.5], [0.04, 8.53, 7.52], [2.77, 5.7, 7.52], [5.55, 2.96, 7.51], [8.35, 11.21, 7.53], [5.59, 8.53, 7.49], [8.35, 5.69, 7.52], [1.43, 4.34, 8.91], [4.14, 1.55, 8.91], [1.45, 9.89, 8.91], [4.16, 7.11, 8.88], [6.99, 4.31, 8.89], [9.71, 1.55, 8.89], [6.99, 9.87, 8.91], [9.7, 7.11, 8.9], [0.04, 11.25, 10.3], [2.8, 2.98, 10.29], [11.1, 5.67, 10.29], [2.81, 8.51, 10.28], [5.59, 11.25, 10.29], [8.36, 2.96, 10.27], [5.56, 5.69, 10.26], [8.33, 8.52, 10.28], [1.45, 1.59, 11.7], [4.15, 4.34, 11.67], [1.44, 7.07, 11.66], [4.17, 9.88, 11.66], [7.01, 1.58, 11.69], [9.7, 4.31, 11.68], [6.96, 7.1, 11.67], [9.69, 9.87, 11.64], [0.03, 3.0, 13.11], [2.85, 11.26, 13.03], [11.07, 8.48, 12.99], [2.78, 5.64, 13.08], [5.6, 3.05, 13.06], [8.37, 11.24, 13.05], [5.54, 8.51, 13.08], [8.32, 5.67, 13.03], [1.46, 4.32, 14.56], [4.26, 1.58, 14.42], [1.4, 9.88, 14.27], [4.07, 7.09, 14.47], [6.94, 4.44, 14.51], [9.7, 1.57, 14.47], [7.03, 9.85, 14.41], [9.71, 7.0, 14.41], [0.09, 11.22, 15.76], [2.83, 2.87, 15.89], [0.05, 5.74, 15.96], [2.62, 8.52, 15.73], [5.72, 11.24, 15.81], [8.32, 3.03, 15.8], [5.52, 5.83, 15.96], [8.39, 8.46, 15.76], [2.01, 0.85, 16.96], [4.22, 4.26, 17.23], [0.83, 7.76, 17.09], [3.75, 10.26, 16.86], [7.13, 1.57, 17.16], [9.83, 4.15, 17.32], [6.96, 7.31, 17.26], [10.19, 9.41, 16.95], [8.8, 5.45, 19.06], [10.82, 3.08, 17.79], [3.94, 9.87, 18.32], [0.11, 6.42, -0.97], [2.72, 8.32, -0.02], [3.59, 11.58, 30.85], [5.42, 9.8, 30.81], [7.37, 1.67, -0.7], [0.33, 6.68, 19.82], [4.17, 5.9, 21.57], [4.0, 1.41, 24.73], [10.12, 10.81, 25.89], [2.88, 1.55, 19.55], [4.48, 10.52, 27.12], [6.66, 4.2, 20.86], [7.12, 5.91, 24.53], [1.15, 2.86, 28.27], [1.42, 10.9, 27.41], [6.55, 9.08, 19.79], [4.31, 8.91, 21.56], [5.17, 7.57, 26.32], [7.96, 5.39, 28.98], [10.41, 11.4, 21.78], [5.48, 2.63, 18.4], [9.53, 9.1, 23.35], [10.07, 4.98, 24.53], [10.6, 5.04, 27.5], [2.5, 11.26, 22.22], [2.36, 4.58, 19.6], [0.51, 6.88, 22.91], [3.18, 6.32, 24.36], [10.15, 9.69, 28.59], [3.15, 3.9, 26.27], [5.14, 5.15, 28.12], [6.82, 7.96, 22.46], [6.5, 3.04, 23.79], [8.9, 11.0, 19.2], [9.23, 1.96, 24.24], [7.65, 6.19, 18.2], [11.0, 0.98, 30.74], [1.34, 1.38, 27.68], [3.1, 2.48, 25.52], [9.76, 1.24, 25.58], [9.09, 5.55, 27.84], [3.93, 7.4, 25.3], [8.09, 4.76, 20.34], [7.59, 10.31, 19.84], [9.57, 9.99, 24.65], [1.93, 7.05, 23.66], [9.79, 9.86, 18.48], [2.23, 3.01, 19.62], [5.1, 9.61, 20.32], [8.58, 4.44, 30.16], [0.88, 5.19, 19.51], [6.82, 6.46, 23.03], [2.74, 5.06, 25.24], [6.69, 4.71, 28.28], [5.41, 8.73, 22.75], [10.48, 6.18, 30.54], [2.12, 3.86, 27.49], [3.15, 1.03, 21.04], [10.86, 5.13, 25.92], [5.12, 2.24, 23.91], [4.4, 4.99, 29.55], [7.99, 8.7, 23.24], [9.45, 10.23, 27.24], [6.82, 3.46, 22.27], [10.2, 8.09, 28.75], [0.63, 10.63, 26.02], [10.99, 5.44, 23.28], [10.78, 3.51, 28.04], [8.72, 5.84, 24.68], [2.89, 10.29, 27.31], [9.83, 0.66, 20.3], [6.14, 3.11, 19.81], [7.43, 6.79, 29.66], [3.04, 0.65, 23.67], [1.04, 7.65, 18.74], [4.32, 1.55, 18.8], [10.58, 7.92, 23.55], [3.89, 7.42, 21.1], [7.05, 7.96, 20.86], [4.67, 11.52, 25.84], [2.96, 5.01, 21.02], [3.28, 5.07, 18.35], [0.66, 7.12, 21.33], [5.0, 11.13, 28.55], [7.62, 2.0, 24.28], [5.54, 5.37, 20.93], [4.95, 6.69, 27.66], [1.82, 0.75, 18.62], [9.93, 9.88, 22.01], [4.16, 5.79, 23.18], [0.91, 11.42, 22.03], [6.5, 6.97, 25.6], [0.6, 10.16, 28.6], [6.38, 8.45, 18.31], [4.58, 4.18, 26.96], [3.02, 9.74, 22.02], [9.76, 3.46, 24.23], [9.74, 1.27, 22.87], [6.51, 4.42, 24.67], [9.32, 10.31, 29.83], [1.55, 2.83, 29.83], [9.83, 6.58, 19.61], [5.23, 9.13, 26.76], [0.56, 6.03, 28.21], [8.35, 0.93, 18.09]]}, "run_times": ["r²SCAN relaxation (212 atoms): 49 s on 16 vCPUs (AMD EPYC).", "r²SCAN single point with a search for lower states in the DFT code (212 atoms): 142 s on 16 vCPUs (AMD EPYC).", "HSE06 relaxation (212 atoms): 384 s on 16 vCPUs (AMD EPYC).", "HSE06 single point with a search for lower states in the DFT code (212 atoms): 36 s on one H100.", "HISS single point with a search for lower states in the DFT code (212 atoms): 56 s on one H200.", "TASK single point with a search for lower states in the DFT code (212 atoms): 108 s on 16 vCPUs (AMD EPYC)."]}